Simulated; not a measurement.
{"formula": "TiBr4", "space_group": "Pa-3", "property": "relaxed structure and ground state", "method": {"name": "vdW-DF-cx", "program": "VASP 6.6.1", "in_general": "The crystal is relaxed with density functional theory in VASP, a plane-wave PAW code, using vdW-DF-cx, a nonlocal van der Waals functional, with spin. DFT starts from a learned potential's guess (PET-MAD or PET-OMat) where that lies near the starting structure, and from the starting structure too where the guess goes far. A few collinear magnetic orders are tried wherever a moment survives, and the relaxation keeps the starting symmetry unless such an order lowers it. All this is at 0 K, for perfectly ordered crystals, without zero-point energy, spin–orbit coupling or a Hubbard U. VASP gives the energies, forces and stresses, and our own optimiser moves the atoms and the cell, with the stress corrected for the finite cutoff."}, "values": {"volume_Å3_per_atom": 35.61, "density_g_per_cm3": 3.43, "formation_energy_eV_per_atom": -1.166, "band_gap_eV": 2.68, "least_direct_gap_eV": 2.68, "magnetic_order": "none"}, "structure": {"cell": {"a": 11.252}, "sites": [["Ti", "8c", 0.1284, 0.1284, 0.1284], ["Br", "8c", 0.2476, 0.2476, 0.2476], ["Br", "24d", 0.0068, 0.2474, 0.0112]], "relaxed_in": "vdW-DF-cx", "starting_structure": "a measured one from the Crystallography Open Database", "before_relaxation": {"space_group": "Pa-3", "cell": {"a": 11.258}, "sites": [["Ti", "8c", 0.1311, 0.1311, 0.1311], ["Br", "8c", 0.248, 0.248, 0.248], ["Br", "24d", 0.0094, 0.2482, 0.0165]]}}, "measured": ["Measured at an unlisted temperature: a = 11.258 Å (Zhurnal Neorganicheskoi Khimii 35, 882, 1990; COD 1535632). The relaxed volume is 0.2% smaller. In the measured cell, the relaxed fractional coordinates put every atom within 0.07 Å of its measured place."], "notes_on_the_results": {"notes": ["Relaxed TiBr₄: space group Pa-3, 40 atoms in the primitive cell, 35.61 Å³ per atom, 3.43 g/cm³", "Neighbours: Ti has 4 Br at 2.32 Å [TiBr₄ tetrahedron]. Br1 has 1 Ti at 2.32 Å. Br2 has 1 Ti at 2.32 Å.", "The strongest bonds, judged by their lengths, form separate TiBr₄ groups, and the shortest contact between those is Br–Br at 3.98 Å.", "Formation energy: −1.166 eV per atom, from ω-Ti (space group P6/mmm; vdW-DF-cx puts this form 14 meV per atom lower than hcp Ti) and solid Br₂ (space group Cmce).", "Magnetism: no moments survive from a start with parallel spins.", "Band gap (vdW-DF-cx): 2.68 eV, direct, at Γ."]}, "run_times": {"this_calculation": ["The learned potential PET-MAD, first guess at the structure, which DFT may not use (40 atoms): 17 s on 4 vCPUs (AMD EPYC).", "VASP, vdW-DF-cx single point (40 atoms, 4 k-points, spin-polarised, light settings): 3.6 min on 32 vCPUs (AMD EPYC).", "The learned potential PET-OMat, finite-difference Hessian to precondition DFT's relaxation, 2 runs (40 atoms): 9 to 11 s each on 4 vCPUs (AMD EPYC).", "VASP, vdW-DF-cx relaxation, 2 runs (40 atoms): 11 min (3×3×3 k-mesh, 3 steps) and 14 min (4 k-points, 5 steps) on 32 vCPUs (AMD EPYC).", "VASP, vdW-DF-cx single point with band energies (40 atoms, 2×2×2 k-mesh, bands at 20 k-points): 12 min on 32 vCPUs (AMD EPYC).", "Together these used 22 vCPU-hours."]}}